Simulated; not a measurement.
{"formula": "Y3Co2Ga4", "space_group": "C2/m", "property": "magnetic ground state among collinear orders", "method": {"name": "r²SCAN", "program": "dft", "known_error": "On metals of V to Ni other than oxides and halides in our tests, it told rightly whether a magnet has a net moment or is an antiferromagnet in 82 of 96, made strong magnets' net moments 14% too large on average, and gave moments to 13 of 22 that have no magnetic order. Its competing phases and elements may have used any of our builds. Put on one zero, their energies agreed within 0.13 meV per atom in nine of ten, but about one magnetic run in fifty ended in another state."}, "notes": ["The moments are spins alone, and a site's is that within a sphere whose radius is about 0.4 of its atom's shortest bond.", "A label such as Y2 counts that element's sites, in the structure's order.", "r²SCAN puts the magnetic metals Cr, Fe and Co too low in energy beside many of their compounds, so one that has been made can seem unstable, most of all where that element is among its competing phases.", "Plain r²SCAN's moments in the antiferromagnetic metals that we tested were about right where the measured ones are large, but 1 to 2 μB too high where those are about 2 μB or less. Plain r²SCAN also gives moments, small or large, to many metals that have no magnetic order."], "caution": "Some of these results are doubtful; see the notes after them.", "structure": {"cell": {"a": 10.523, "b": 4.249, "c": 8.198, "beta": 106.82}, "sites": [["Y", "2a", 0, 0, 0], ["Y", "4i", 0.3717, 0, 0.3115], ["Co", "4i", 0.3175, 0, 0.647], ["Ga", "4i", 0.1013, 0, 0.4112], ["Ga", "4i", 0.28, 0, 0.9244]], "relaxed_in": "r²SCAN", "starting_structure": "a calculated one from the Open Quantum Materials Database"}, "values": {"magnetic_order": "antiferromagnetic", "kind_of_order_is_decided_in_this_method": true, "net_moment_μB_per_formula_unit": 0.0, "site_moments_μB": {"Y2": [0.04, -0.04], "Co": [1.51, -1.51]}, "list_of_orders": [{"order": "the ground state's order (spins opposed in half of the Co–Co pairs at 3.26 Å, none at 5.12 Å and none at 5.92 Å)", "energy_meV_per_magnetic_atom": -37}, {"order": "spins opposed in half of the Co–Co pairs at 3.26 Å, none at 5.12 Å and all at 5.92 Å", "energy_meV_per_magnetic_atom": -31}, {"order": "spins opposed in half of the Co–Co pairs at 3.26 Å, all at 5.12 Å and none at 5.92 Å", "energy_meV_per_magnetic_atom": -29}, {"order": "spins opposed in half of the Co–Co pairs at 3.26 Å, all at 5.12 Å and all at 5.92 Å", "energy_meV_per_magnetic_atom": -15.0}, {"order": "spins opposed in all of the Co–Co pairs at 3.26 Å, all at 5.12 Å and all at 5.92 Å", "energy_meV_per_magnetic_atom": -14.8}, {"order": "parallel spins", "energy_meV_per_magnetic_atom": 0}]}, "ground_state": {"method": "r²SCAN", "program": "dft", "energy_above_hull_meV_per_atom": 33}, "notes_on_the_results": {"notes": ["By their coarse meshes of k-points, the list's energies can be several meV off.", "Spins are opposed in half of the Co–Co pairs at 3.22 Å and in all at 4.25 Å. The spins form (110) layers 1.4 to 2.5 Å apart, two up and two down.", "This is the lowest state found from 13 collinear starts. The list's distances and energies, per Co, are from rougher runs with fewer k-points, on the structure relaxed from parallel spins. With the two compared states relaxed and with the full k-points, this state lies 41 meV per Co below parallel spins. The list leaves out further states, from −13.9 up.", "In its magnetic order, a distortion shifts atoms by up to 0.03 Å, which is averaged out in the structure that is given."]}}